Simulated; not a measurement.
{"formula": "Cu2CdSnS4", "space_group": "Pmn2_1", "property": "point defect", "of": {"defect": "Co on Sn's site"}, "method": {"name": "HSE06 supercell at one k-point, with the atoms held where r²SCAN left them after a search in PBEsol, and corrected for its size", "program": "VASP 6.6.1, with our DFT code for the band gap and the permittivities, our DFT code for the step to the valence-band top, and pydefect 0.10.1 for the correction", "known_error": "Twelve levels of V to Ni in five semiconductors, none an oxide or halide, lay 0.2 eV too near the valence band on average and up to 0.75. Any check of this hybrid's levels against measurement, here or in the notes, used r²SCAN's step from the supercell's highest filled level to the valence-band top. None was repeated with the hybrid's own step, which is used here. That step is calculated in our DFT code, and is taken to be the same in VASP."}, "notes": ["Charges from +1 to −3 were calculated, in a supercell of 64 atoms whose images lie 12.2 Å apart. There, at one mean-value k-point, away from Γ, VASP relaxed 25 defect structures with PBEsol, and then, with r²SCAN, the best at each charge that the defect held. A relaxation stops, often at its first step in the second functional, once it is predicted to gain under 4 meV more in the first or 8 meV in the second, and that gain is counted. One that runs out of steps may have up to 50 meV left. The size correction (after Kumagai and Oba) uses a static permittivity of 10.8 to 11.8 by axis, from our DFT code's perturbation theory with r²SCAN. That functional gives this crystal a direct gap of only 0.33 eV, so the permittivity is a rough one, from a coarse k-mesh that avoids the points of high symmetry.", "Where Co has a partly filled d or f shell, its levels are less sure, since its structures and spins come from semilocal functionals, and a hybrid too can misplace such a shell.", "Only the nearest neighbours are listed, so longer bonds may be left out.", "The remaining notes are on the crystal's structure and ground state.", "r²SCAN puts Cu's and Ag's filled d levels too high, so such a compound's gap is typically 0.6 to 1.1 eV too narrow, and can close."], "caution": "Some of these results are doubtful; see the notes after them.", "structure": {"cell": {"a": 7.853, "b": 6.719, "c": 6.43}, "sites": [["Cu", "4b", 0.2504, 0.1677, 0], ["Cd", "2a", 0, 0.3335, 0.5015], ["Sn", "2a", 0, 0.6737, 0.9994], ["S", "2a", 0, 0.3235, 0.8981], ["S", "2a", 0, 0.6951, 0.3787], ["S", "4b", 0.257, 0.1477, 0.3573]], "relaxed_in": "r²SCAN", "starting_structure": "a guess, made by putting other elements into a known structure and scaling its cell"}, "values": {"host_band_gap_eV": 1.13, "stable_charges": [0, -1, -2], "transition_levels": [{"charges": "0/-1", "above_valence_band_eV": null, "below_conduction_band_eV": null}, {"charges": "-1/-2", "above_valence_band_eV": 0.46, "below_conduction_band_eV": 0.67}]}, "ground_state": {"method": "r²SCAN", "program": "our DFT code", "energy_above_hull_meV_per_atom": 9, "magnetic_order": "none"}, "notes_on_the_results": {"notes": ["VASP then ran HSE06 on four of the defect's structures and on the perfect cell, with the atoms held. Those are the states that were stable in r²SCAN or might become so, with any other spin that lay lowest in PBEsol but that neither of the two could hold, and the hybrid hasn't tested any other charge. The valence-band top is the perfect cell's highest level, moved by HSE06's own step from its k-point to the true top, and the gap of 1.1 eV is HSE06's by our DFT code. These values leave out spin–orbit coupling, which narrows the ground state's gap by 0.02 eV. The step from the perfect cell's highest filled level to the valence-band top is 0.15 eV, by two HSE06 runs in our DFT code on r²SCAN's structures: the perfect supercell at its one k-point, and the crystal's own cell on a k-mesh. Having only one k-point shifts that level, usually downwards through the exact exchange, and counting the step from it cancels that error.", "A carrier is widely spread in the hybrid. In so small a cell its exchange with itself and the size correction then make its level too deep, so that isn't settled. In our tests such acceptors came out 0.15 to 0.35 eV deeper than measured.", "As the Fermi level rises through the gap, the defect's charge goes from 0 to −1, then −2. (0/−1) isn't settled, and came out 0.27 eV above the valence-band top and 0.86 eV below the conduction-band bottom. (−1/−2) lies 0.46 eV above the valence-band top and 0.67 eV below the conduction-band bottom. No positive state was found to be stable in the gap.", "Counting from the valence-band top, the study from r²SCAN's energies, in the same gap, has (+1/−1) at 0.42 eV. Not all of that study's levels are settled.", "At a charge of −1, with four unpaired electrons and 74% of the atoms' spin on one Co, it has 4 S at 2.27 Å, where Sn had 4 S at 2.44 Å. At a charge of −2, with three unpaired electrons and 91% of the atoms' spin on one Co, it has 4 S at 2.28 to 2.31 Å, where Sn had 4 S at 2.44 Å. At a charge of 0, with three unpaired electrons and 71% of the atoms' spin on one Co, it has 4 S at 2.25 Å, where Sn had 4 S at 2.44 Å.", "At a charge of 0, HSE06 leaves a force of 0.9 eV/Å, net of any in the perfect cell, on an atom, so that state might gain up to some tenths of an eV by relaxing. At a charge of 0 a carrier has a wide orbital, which in so small a cell gains up to 0.10 eV too much by exchange with itself, so it may be bound that much less.", "Another form of this crystal is 3 meV per atom lower, so this one may be unstable to a distortion that this supercell can't hold.", "At least one of VASP's SCFs in the hybrid diverged. Our script discards such an SCF and tries again, with gentler mixing or else by direct minimisation (ALGO = All), which the inputs here may not show. A retry can fail too, or end in an electronic state that isn't the lowest."]}, "run_times": {"this_property": ["Our DFT code, r²SCAN single point (16 atoms, 36 k-points): 21 s on 4 vCPUs (Intel Xeon).", "Our DFT code, HSE06 single point with band energies (16 atoms, 54 k-points, bands at 1 k-point): 5.2 min on 16 vCPUs (Intel Xeon).", "Our DFT code, r²SCAN single point with band energies (16 atoms, 64 k-points, bands at 4 k-points): 25 s on 4 vCPUs (Intel Xeon).", "Our DFT code, r²SCAN DFPT permittivity and Born charges with their ground state (16 atoms, 36 k-points): 6.5 min on 16 vCPUs (Intel Xeon).", "Our DFT code, r²SCAN DFPT Γ-point phonons with their ground state (16 atoms, 36 k-points): 57 min on 16 vCPUs (Intel Xeon).", "pydefect, finite-size charge corrections, 28 runs: 2 s each on 4 vCPUs, summing to 56 s.", "Our DFT code, HSE06 single point of the perfect supercell for the step to the valence-band top (64 atoms, 1 k-point): 1.9 min on 16 vCPUs (Intel Xeon).", "Our DFT code, HSE06 single point with band edges for the step to the valence-band top (16 atoms, 64 k-points): 74 s on 16 vCPUs (Intel Xeon).", "Its runs, timed or not, include those on the perfect crystal, and the semilocal search for the defect's structures."]}}